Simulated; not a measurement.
{"formula": "Y12Ni6Au", "space_group": "Im-3", "property": "orbital make-up of the electronic states", "method": {"name": "r²SCAN, with Löwdin's projections of the states", "program": "our DFT code", "known_error": "In our tests on 61 crystals, our DFT code and VASP agreed within 0.05 eV on a centre and 1 point on a share nine times in ten, but another choice of orbitals often changes a share by 10 to 60% of itself, and typically moves a centre by 0.1 eV, or by 0.3 for an early metal's d and 0.7 for a metal's p."}, "notes": ["Our DFT code projects the states on free atoms' orbitals, made orthogonal by Löwdin's method, and our own script averages over energy, so counts and shares are approximate.", "A shell's centre is the mean energy of the middle 80% of its filled states, over all its element's atoms, and its marks are the means around their 10% and 90% points. Its count includes its share of the bonds, so a formally empty shell has one too.", "Energies are from the Fermi level, and states are counted down to −12 eV, or −17 for Y 4d. A shell may have gaps between its marks, so its centre is a mean and needn't be a level. Weight in a distant band can pull a mark far out, and the centre too.", "Densities of states are of both spins, and are converged to about 5%, except beside narrow peaks and in dips. Those at the Fermi level are averaged over about 0.1 eV, so beside a steep edge they take in its tail.", "The rest of the states lies in shells that aren't named, such as most elements' outer s, or in no orbital, as between the atoms. Most metals' empty p shells aren't projected on, so their neighbours' counts and shares take in part of that weight.", "The d shell of Y is wide enough to take in part of the neighbours' states, so its weight in the filled states and at the Fermi level can be too high.", "These states are calculated without spin–orbit coupling, which would split Au 5d."], "caution": "The crystal's structure or ground state is in some doubt; see the notes after the results.", "values": {"filled_shells": {"Y 4d": {"electrons_per_atom": 2.1, "centre_eV": -1.51, "lower_mark_eV": -3.4, "upper_mark_eV": -0.2}, "Ni 3d": {"electrons_per_atom": 8.9, "centre_eV": -2.02, "lower_mark_eV": -2.8, "upper_mark_eV": -1.1}, "Au 5d": {"electrons_per_atom": 9.6, "centre_eV": -4.39, "lower_mark_eV": -4.5, "upper_mark_eV": -4.1}}, "states_at_the_fermi_level_per_eV_per_atom": 1.04, "mean_states_per_eV_per_atom_in_ranges_from_the_fermi_level": {"−1.5 to 0 eV": 0.93, "−0.3 to 0 eV": 1.14, "0 to 0.3 eV": 0.85, "0 to 1.5 eV": 0.94}, "shares_at_the_fermi_level_percent": {"Y 4d": 67, "Ni 3d": 14, "the rest": 19}, "states_at_the_fermi_level_per_eV_per_atom_of_its_element": {"Y 4d": 1.11, "Ni 3d": 0.44, "Au 5d": 0.033}}, "structure": {"cell": {"a": 9.646}, "sites": [["Y", "24g", 0, 0.1864, 0.3009], ["Ni", "12e", 0.1225, 0, 0.5], ["Au", "2a", 0, 0, 0]], "relaxed_in": "r²SCAN", "starting_structure": "a calculated one from the Alexandria database"}, "ground_state": {"method": "r²SCAN", "program": "our DFT code", "energy_above_hull_meV_per_atom": 30, "magnetic_order": "ferromagnetic", "kind_of_order_is_decided_in_this_method": false}, "notes_on_the_results": {"notes": ["Within 1.5 eV of the Fermi level the density of states, per eV and atom and averaged over about 0.1 eV, is highest (1.86) at the lower end of that range. Within 1.5 eV of the Fermi level it is lowest (0.48) at +0.45 eV.", "The remaining notes are on the crystal's structure and ground state.", "The magnetic order is undecided, since the lowest states are too close to rank with confidence. DFT often gives a metal weak moments that the real one lacks, so this one's may not be real."]}, "run_times": {"this_property": ["Our DFT code, r²SCAN single point with density of states, 2 runs (19 atoms, 10×10×10 k-mesh for the density of states, spin-polarised): 60 s (5×5×5 k-mesh) and 96 s (8×8×8 k-mesh) on 16 vCPUs (AMD EPYC)."]}}